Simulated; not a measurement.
{"formula": "TaFeZn", "space_group": "R-3m", "property": "magnetic ground state among collinear orders", "method": {"name": "r²SCAN", "program": "dft", "known_error": "On metals of V to Ni other than oxides and halides in our tests, it told rightly whether a magnet has a net moment or is an antiferromagnet in 82 of 96, made strong magnets' net moments 14% too large on average, and gave moments to 13 of 22 that have no magnetic order. Its competing phases and elements may have used any of our builds. Put on one zero, their energies agreed within 0.13 meV per atom in nine of ten, but about one magnetic run in fifty ended in another state."}, "notes": ["The moments are spins alone, and a site's is that within a sphere whose radius is about 0.4 of its atom's shortest bond.", "A label such as Ta1 counts that element's sites, in the structure's order.", "The values with spin–orbit coupling rest on a further run, with no atom moved and the spins started along c. All the others leave it out.", "r²SCAN puts the magnetic metals Cr, Fe and Co too low in energy beside many of their compounds, so one that has been made can seem unstable, most of all where that element is among its competing phases.", "Plain r²SCAN's moments in the antiferromagnetic metals that we tested were about right where the measured ones are large, but 1 to 2 μB too high where those are about 2 μB or less. Plain r²SCAN also gives moments, small or large, to many metals that have no magnetic order."], "caution": "Some of these results are doubtful; see the notes after them.", "structure": {"cell": {"a": 4.873, "c": 36.471}, "sites": [["Ta", "6c", 0, 0, 0.2382], ["Ta", "6c", 0, 0, 0.32], ["Ta", "6c", 0, 0, 0.4552], ["Fe", "18h", 0.1624, 0.8376, 0.6117], ["Zn", "3a", 0, 0, 0], ["Zn", "6c", 0, 0, 0.11], ["Zn", "9d", 0.5, 0, 0.5]], "relaxed_in": "r²SCAN", "starting_structure": "a calculated one from the Alexandria database"}, "values": {"magnetic_order": "antiferromagnetic", "kind_of_order_is_decided_in_this_method": true, "net_moment_μB_per_formula_unit": 0.0, "site_moments_μB": {"Ta1": [0.25, -0.25], "Ta2": [0.22, -0.22], "Fe": [2.28, -2.28]}, "with_spin_orbit": {"sizes_of_spin_moments_μB": {"Ta": {"from": 0.0, "to": 0.24}, "Fe": 2.28}}, "without_it_on_the_same_k_points": {"sizes_of_spin_moments_μB": {"Ta": {"from": 0.0, "to": 0.25}, "Fe": 2.28}}, "list_of_orders": [{"order": "the ground state's order (spins opposed in none of the Fe–Fe pairs at 2.36 Å, none at 2.51 Å, all at 4.27 Å and none at 8.26 Å)", "energy_meV_per_magnetic_atom": -31}, {"order": "spins opposed in none of the Fe–Fe pairs at 2.36 Å, none at 2.51 Å, all at 4.27 Å and all at 8.26 Å", "energy_meV_per_magnetic_atom": -30}, {"order": "spins opposed in none of the Fe–Fe pairs at 2.36 Å, none at 2.51 Å, none at 4.27 Å and all at 8.26 Å", "energy_meV_per_magnetic_atom": -1.4}, {"order": "parallel spins", "energy_meV_per_magnetic_atom": 0}]}, "ground_state": {"method": "r²SCAN", "program": "dft", "energy_above_hull_meV_per_atom": 17}, "notes_on_the_results": {"notes": ["By their coarse meshes of k-points, the list's energies can be several meV off.", "Spins are parallel out to 4.22 Å, and opposed in all of the Fe–Fe pairs at 4.26 Å and in 1/4 at 4.87 Å. The spins form (001) layers 4.0 to 8.1 Å apart, two up and two down.", "This is the lowest state found from 21 collinear starts. The list's distances and energies, per Fe, are from rougher runs with fewer k-points, on the structure relaxed from parallel spins. With the two compared states relaxed and with the full k-points, this state lies 33 meV per Fe below parallel spins. The list leaves out further states, from +30 up."]}}